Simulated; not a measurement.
{"formula": "SrWON2", "space_group": "P2_1/c", "property": "relaxed structure and formation energy", "method": {"name": "r²SCAN", "program": "our DFT code", "known_error": "On compounds other than oxides and halides in our tests, it missed measured formation enthalpies by 0.06 eV per atom and volumes by 1.6% on average. Its competing phases and elements may have used any of our builds. Put on one zero, their energies agreed within 0.13 meV per atom in nine of ten, but about one magnetic run in fifty ended in another state."}, "notes": ["A learned potential took the relaxation's first steps, and DFT finished it. No distortion of lower symmetry was looked for, except any that an order of spins or orbitals brings, so the crystal may be unstable against one.", "The values with spin–orbit coupling rest on a further run, with no atom moved. All the others leave it out. In our tests on six compounds, our DFT code and VASP differed by 0.01 eV per atom on average in the coupling's effect on the formation energy.", "The hull is built from a list of measured and predicted phases of these elements, in the same method. Most of those were relaxed by a learned potential and then loosely by DFT, which in a few left the potential's cell as it was.", "In our tests the cohesive energies of 22 transition metals missed by 0.4 eV per atom on average, and a compound carries its elements' errors in proportion.", "A label such as Sr1 counts that element's sites, in the structure's order.", "The formation energy is relative to fcc Sr (ferromagnetic in r²SCAN, unlike the real metal; the moments lower that metal by about 8 meV per Sr atom), bcc W, O₂ molecules and N₂ molecules.", "The gap in r²SCAN is typically 20 to 30% too narrow, by our tests."], "values": {"formation_energy_eV_per_atom": -1.59, "energy_above_hull_meV_per_atom": 15, "cohesive_energy_eV_per_atom": 6.03, "band_gap_eV": 1.3, "gap_is_direct": true, "least_direct_gap_eV": 1.3, "density_g_per_cm3": 8.11, "volume_Å3_per_atom": 12.91, "magnetic_order": "none", "formation_energy_with_spin_orbit_eV_per_atom": -1.577, "band_gap_with_spin_orbit_eV": 1.22, "least_direct_gap_with_spin_orbit_eV": 1.22, "dimensions_of_bonding": 3, "is_polar": false, "nearest_neighbours_Å": {"W–N": 1.81, "W–O": 1.97, "Sr–O": 2.57}, "neighbours": {"Sr1": "4 O (2 at 2.57 to 2.64 and 2 at 3.04 to 3.07 Å) and 8 N at 2.71 to 3.07 Å [SrO₄N₈ cuboctahedron]", "Sr2": "4 O (2 at 2.58 to 2.63 and 2 at 3.18 to 3.19 Å) and 8 N at 2.72 to 3.03 Å [SrO₄N₈ cuboctahedron]", "W1 and W2": "4 N (3 at 1.81 to 2.05 and 1 at 2.35 Å) and 2 O at 1.97 to 2.20 Å [WN₄O₂ octahedron, uneven bonds, angles 79 to 101°]", "O1 and O2": "2 W at 1.97 to 2.20 Å (151 to 156° apart) and 4 Sr (2 at 2.57 to 2.64 and 2 at 3.04 to 3.19 Å)", "N1 and N2": "2 W (1 at 1.81 and 1 at 2.35 Å) (172 to 174° apart) and 4 Sr at 2.71 to 2.93 Å", "N3 and N4": "2 W at 1.84 to 2.05 Å (165 to 173° apart) and 4 Sr at 2.73 to 3.07 Å"}, "shortest_distances_of_other_pairs_Å": {"Sr–W": 3.29, "W–W": 3.85, "Sr–Sr": 3.88}, "lowest_mixture_of_other_formulas": [{"formula": "Sr2W2O3N3", "space_group": "R-3m", "share_of_atoms": 0.667, "formation_energy_eV_per_atom": -1.944, "structure_is_from": "our own calculations"}, {"formula": "Sr3W2N6", "space_group": "I4/mmm", "share_of_atoms": 0.244, "formation_energy_eV_per_atom": -1.064, "structure_is_by_analogy": true}, {"formula": "W2N3", "space_group": "Cm", "share_of_atoms": 0.056, "formation_energy_eV_per_atom": -0.562, "structure_is_from": "the Materials Project"}, {"formula": "N2", "space_group": "Pa-3", "share_of_atoms": 0.033, "formation_energy_eV_per_atom": -0.016, "structure_is_from": "the Materials Project"}], "energy_above_that_mixture_meV_per_atom": -2}, "structure": {"cell": {"a": 7.869, "b": 8.291, "c": 11.148, "beta": 134.76}, "sites": [["Sr", "4e", 0.2407, 0.0036, 0.4945], ["Sr", "4e", 0.2504, 0.5044, 0.5023], ["W", "4e", 0.2607, 0.2278, 0.248], ["W", "4e", 0.2625, 0.7281, 0.2645], ["O", "4e", 0.0392, 0.7423, 0.9917], ["O", "4e", 0.0407, 0.2388, 0.7981], ["N", "4e", 0.236, 0.0107, 0.2404], ["N", "4e", 0.2436, 0.5107, 0.2499], ["N", "4e", 0.4733, 0.7461, 0.9944], ["N", "4e", 0.474, 0.2444, 0.7294]], "relaxed_in": "r²SCAN", "before_relaxation": {"source": "a calculated one from the Open Quantum Materials Database", "space_group": "P2_1/c", "cell": {"a": 7.909, "b": 8.265, "c": 11.195, "beta": 134.78}, "sites": [["Sr", "4e", 0.2406, 0.0038, 0.4943], ["Sr", "4e", 0.2508, 0.5042, 0.5024], ["W", "4e", 0.2604, 0.2288, 0.2479], ["W", "4e", 0.2622, 0.7296, 0.2641], ["O", "4e", 0.0422, 0.7415, 0.9931], ["O", "4e", 0.0446, 0.2401, 0.8003], ["N", "4e", 0.2342, 0.0075, 0.2387], ["N", "4e", 0.245, 0.5079, 0.2514], ["N", "4e", 0.4713, 0.7442, 0.9954], ["N", "4e", 0.4723, 0.2451, 0.7266]]}}, "notes_on_the_results": {"notes": ["Through its 4 O and 8 N, each Sr shares faces with 6 Sr and 8 W, and corners with 12 Sr. Through its 2 O and 4 N, each W shares faces with 8 Sr, and corners with 6 W (W–N/O–W 151 to 174°).", "The crystal lies 15 meV per atom above another structure of this formula, one from OQMD in space group P1. That structure has a formation energy of −1.605 eV per atom and 12.9 Å³ per atom, and is listed with 20 atoms in its primitive cell. On its own mesh of k-points, that structure's gap is 0.9 eV in r²SCAN (a full calculation, which looks between those k-points, may find it up to 1 eV narrower, or closed).", "No moments survive from a start with parallel spins.", "The band gap is direct, at Γ."]}, "run_times": {"relaxation_and_ground_state": ["The learned potential PET-MAD, first guess at the structure, which DFT may not use (40 atoms): 14 s on 4 vCPUs (Intel Xeon).", "Our DFT code, r²SCAN single point, 2 runs (40 atoms): 16 s (3×3×3 k-mesh, spin-polarised) and 18 s (90 k-points) on 16 vCPUs (Intel Xeon).", "Our DFT code, r²SCAN single point (40 atoms, 16 k-points): 22 s on 4 vCPUs (Intel Xeon).", "Our DFT code, r²SCAN relaxation (40 atoms, 3×3×3 k-mesh, 7 steps): 13 s on 16 vCPUs (Intel Xeon).", "Our DFT code, r²SCAN single point with band energies, 2 runs (40 atoms, 3×3×3 k-mesh): 6 s (bands at 7 k-points) and 48 s (bands at 56 k-points) on 16 vCPUs.", "Our DFT code, r²SCAN+SOC single point with band energies (40 atoms, 16 k-points, bands at 11 k-points): 63 s on 16 vCPUs (Intel Xeon).", "Together these used 46 vCPU-minutes."]}}